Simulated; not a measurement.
{"formula": "InP", "space_group": "P6_3mc", "property": "point defect", "of": {"defect": "Zn on In's site"}, "method": {"name": "r²SCAN+rVV10 supercell at one k-point, searched from several starting structures in PBEsol, corrected for its size, and set against HSE06's band edges", "program": "VASP 6.6.1, with our DFT code for the band edges and the permittivity, and pydefect 0.10.1 for the correction", "known_error": "Twenty-four acceptors' levels were 0.26 eV from measured ones on average, and mostly too deep; formation energies were 0.5 eV off for Schottky and Frenkel pairs, nearly all in halides, and a like calculation of neutral oxygen vacancies was 0.8 eV off."}, "notes": ["Charges from +1 to −1 were calculated, in a supercell of 48 atoms whose images lie 10.8 Å apart. There, at one mean-value k-point, away from Γ, VASP relaxed eight defect structures with PBEsol, and then, with r²SCAN+rVV10, the best at each charge that the defect held. A relaxation stops, often at its first step in the second functional, once it is predicted to gain under 4 meV more in the first or 8 meV in the second, and that gain is counted. One that runs out of steps may have up to 50 meV left. The size correction (after Kumagai and Oba) uses a static permittivity of 11.8 to 12.5 by axis.", "Only the nearest neighbours are listed, so longer bonds may be left out.", "The remaining notes are on the crystal's structure and ground state.", "The gap in r²SCAN+rVV10 is typically 20 to 30% too narrow, by our tests."], "caution": "Some of these results are doubtful; see the notes after them.", "values": {"host_band_gap_eV": 1.48, "stable_charges": [0, -1], "transition_levels": [{"charges": "0/-1", "above_valence_band_eV": 0.06, "below_conduction_band_eV": 1.42, "kind": "shallow acceptor"}], "formation_energy_with_fermi_level_at_valence_band_top_eV": {"0": 0.93, "-1": 0.99}, "formation_energy_with_fermi_level_in_mid_gap_eV": 0.25, "growth_for_these_energies": {"favours_the_defect": "most", "chemical_potentials_from_elements_at_0_K_eV": {"Zn": -0.17, "In": -0.31}, "in_equilibrium_with": ["solid ZnP₂ from the Materials Project", "solid Zn₃P₂ from the Materials Project"]}}, "measured": ["Measured on InP (F-43m): defect level above the valence band 47 meV (for Zn, acceptor, cation site, photoluminescence).", "Measured on InP (phase not stated): defect level above the valence band 46.4 meV (for Zn, 10 K, acceptor, free-bound photoluminescence).", "Measured on InP (F-43m): defect level above the valence band 46.4 meV (for Zn, acceptor, In site).", "Measured on InP (phase not stated): defect level above the valence band 48 meV (for Zn, 4.2 K, acceptor, free-bound photoluminescence).", "Measured on InP (F-43m): defect level above the valence band 0.046 eV (for Zn, acceptor)."], "structure": {"cell": {"a": 4.155, "c": 6.82}, "sites": [["In", "2b", "1/3", "2/3", 0], ["P", "2b", "1/3", "2/3", 0.3745]], "relaxed_in": "r²SCAN+rVV10", "starting_structure": "a calculated one from the Open Quantum Materials Database"}, "ground_state": {"method": "r²SCAN+rVV10", "program": "our DFT code", "energy_above_hull_meV_per_atom": 0, "magnetic_order": "none"}, "notes_on_the_results": {"notes": ["Aligned by the mean electrostatic potential, HSE06's valence-band top lies 0.22 eV below r²SCAN+rVV10's, and its conduction-band bottom 0.12 eV above r²SCAN+rVV10's, whose gap is 1.13 eV with the supercell's settings. Unless it is said below, a deep level stays put while those edges move, so its depth changes by that edge's shift.", "The level (0/−1) is shallow: no deeper state of its hole was found by a search that began in PBEsol, and a hydrogen-like model with a calculated band mass of 0.63 free-electron masses binds it by roughly 0.06 eV.", "At a charge of −1, it has 4 P at 2.39 Å, where In had 4 P at 2.55 Å.", "With the Fermi level at the valence-band top, the formation energy is 2.05 eV at a charge of +1. By these runs that charge is never stable, and in a larger cell the defect may not keep it.", "With the Fermi level less than 0.49 eV below the conduction-band bottom its energy is below zero, so it would form until it had pushed the Fermi level back.", "Another form of this crystal is 5 meV per atom lower, so this one may be unstable to a distortion that this supercell can't hold."]}, "run_times": {"this_property": ["Our DFT code, r²SCAN single point, 2 runs (4 atoms): 5 s (144 k-points) and 6 s (486 k-points) on 4 vCPUs (AMD EPYC).", "Our DFT code, r²SCAN single point with band energies, 3 runs (4 atoms): from 6 s (245 k-points, bands at 4 k-points) to 9 s (144 k-points, bands at 3 k-points) on 4 vCPUs, summing to 23 s.", "Our DFT code, HSE06 single point (4 atoms, 196 k-points): 13 s on 16 vCPUs (AMD EPYC).", "Our DFT code, r²SCAN DFPT Γ-point phonons, permittivity and Born charges with their ground state (4 atoms, 320 k-points, 847-point k-mesh for the density and further k-points of its own for the field's response): 73 s on 4 vCPUs (AMD EPYC).", "pydefect, finite-size charge corrections, 7 runs: 2 to 3 s each on 4 vCPUs (AMD EPYC), summing to 18 s.", "Its runs, timed or not, include those on the perfect crystal, and any on an element, but not those behind its hull of competing phases."]}}